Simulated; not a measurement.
{"film": "amorphous In₂O₃", "defect": "one H in an oxygen vacancy", "method": "Plane-wave PAW DFT in VASP 6.6.1, with the potentials In_d, Ga_d_GW, Zn, O and H, at 450 eV, in a periodic amorphous cell of about 72 metal atoms, made self-consistent at the one k-point (¼, ¼, ¼). Each run begins with a rough one in PBEsol, which in a charged cell gives a BRMIX warning, as it starts from neutral atoms. Every run is a single point at a structure that r²SCAN relaxed in our DFT code, in a cell that a learned potential had quenched. A defect's structure is a minimum from a search about one site. It needn't be the lowest there, nor its charge the stable one. The cell has one defect for about 100 O, and a uniform background cancels any charge. Its O are matched to the perfect film's by the least movement, which also names any vacant site, and a distance from the defect is from the nearest of that site and its H. r²SCAN and LAK are meta-GGAs, and HSE06 is a screened hybrid. A quadrupole coupling, as NMR sees it, is C_Q = eQV_zz/h, where V_zz is the largest principal value in size of the electric field gradient at the nucleus, with the atoms at rest and no spin. η is that tensor's asymmetry, from 0 to 1, and near 1 the sign of C_Q means little. Q is 2.85783 for ²H, −25.58 for ¹⁷O, 772 for ¹¹⁵In, 107 for ⁷¹Ga and 122 for ⁶⁷Zn, in mb (Pyykkö, Mol. Phys. 116, 1328, 2018), the last good to 8%. The cores are frozen, so their polarisation is left out. The atoms described are any H, any hydroxyl's O, the nearest metal to any H on metal and, where electrons are trapped, the nearby metal or pair of metals whose spheres gain most s electrons in r²SCAN. Beside an H, those must also match the metals that hold the electrons in our DFT code. If that leaves no O or no metal, the most changed one is added, which is that within 4 Å whose 1s level the defect moves most, up or down. In, Ga and Zn count as bonded to O within 2.65, 2.35 and 2.5 Å, and to H within 2.45, 2.2 and 2.25, and H to O within 1.3.", "film's_making": "The film is modelled by 7 cubic, periodic and stoichiometric cells of 180 atoms, with no surface and no hydrogen of their own. A learned potential cooled each from a melt, at 30 K/ps from 1,900 to 700 K, at no pressure. Most compositions were cooled more slowly, but those like this one then tend to crystallise. 5 more of this film's cells were dropped for beginning to crystallise. r²SCAN relaxed the cells to zero pressure, though a cube keeps a shear stress of about 1 GPa, and aged them: it put a vacancy (neutral, and +2) or a proton at each O, or a hydride beside each metal atom, relaxed, undid that and relaxed again, and kept any form that was over 0.04 eV lower with no O–O or metal–metal bond. A wider search can still find lower ones. A sputtered or ALD film isn't made so, and its structure may differ.", "known_errors": "Against PySCF's r²SCAN with all electrons in 11 small molecules, the gradients at In, Ga and Zn were on average 10 to 12% too small with the usual potentials, and 2 to 4% with semicore ones, which free the next s and p shells. With either they were about 4% too small at O, and 3% too large at H. In four cells of amorphous InGaZnO₄, semicore potentials raised In's by 10%, Ga's by 9% and Zn's by 4%. No value here is corrected for that. In five defects' cells with the usual potentials, a cutoff of 600 eV or four k-points moved an element's in r²SCAN by under 1% on average. No larger cell was tried, and no second code has repeated a film.", "lab_check": "Against seven measured couplings of Zn, Ga and O in crystalline oxides and hydroxides, r²SCAN's median miss was 20%, which misses our bar of 15%, LAK's 20% and HSE06's 18%. r²SCAN's were 20 to 26% too small at three Ga, 43% at the one Zn, and up to 17% too large at three O. With semicore potentials, which we tried afterwards, its median miss was 18%. We found none at In or H, or in a film.", "series": "Quadrupole couplings: single H atoms in oxygen vacancies in amorphous In₂O₃", "cell": {"name": "cell 2, site 110", "atoms_with_no_defect": "In72 O108", "side_Å": 13.55, "film's_density_g/cm³": 6.77}, "charge": "−1", "hydrogen_is": "H on metal", "metals_about_the_vacant_site_in_the_perfect_film": "In3", "atoms_within_4_Å_of_the_defect_or_described_below,_by_their_numbers_in_this_cell,_xyz_in_Å": "the vacant site: -1.33 0.57 1.48; H 179: 0.00 0.00 0.00; In 54: -1.95 -0.87 1.90; In 15: -1.49 0.73 -0.58; In 51: -0.36 1.27 2.88; O 87: 2.38 -0.33 -0.77; O 96: -0.37 0.85 -2.43; In 66: 1.04 -0.80 -2.27; O 105: -2.58 -1.30 -0.19; O 156: -0.97 2.82 -0.33; O 132: -4.21 0.15 1.88; O 118: -0.07 -2.49 -1.56; In 59: 2.66 1.42 0.31; O 122: 0.22 -0.95 3.67; O 164: -0.82 -2.56 1.53; O 163: 1.28 2.39 1.53; O 100: -3.45 1.45 -0.67; O 77: -2.73 -1.36 3.76; O 98: -0.64 3.46 3.04; O 177: -1.63 1.03 4.79; In 19: 0.43 2.87 -1.89; In 20: 2.83 -2.29 -0.29; In 34: -3.71 0.68 4.24; In 5: -1.56 -3.33 -0.22; O 79: -3.85 2.66 3.23; In 48: -4.76 2.13 1.25; O 131: 3.08 0.57 2.20; In 60: -4.48 -0.48 -0.47; O 172: 2.49 -2.37 1.79; O 168: 2.47 2.60 -1.60", "about_this_form": ["In r²SCAN this form's highest filled level lies over the conduction edge or within 0.3 eV of it, so in a larger cell the band may take its electrons.", "Its H is bonded as at charge +1, and metals nearby trap the two further electrons. Except in Ga-rich films with no In, such forms nearly always lie over their site's form at +1 in HSE06, even with the Fermi level at the conduction edge."], "nuclei": [{"nucleus": "²H of atom 179", "is": "an H on metal", "neighbours_(and_how_many_O_each_metal_has)": "In at 1.76 Å (4 O); nearest O at 2.52 and 2.60 Å", "C_Q_MHz": {"r²SCAN": 0.049, "LAK": 0.052, "HSE06": 0.05}, "η": {"r²SCAN": 0.15, "LAK": 0.16, "HSE06": 0.14}}, {"nucleus": "¹⁷O of atom 96", "is": "the most changed O within 4 Å", "neighbours_(and_how_many_O_each_metal_has)": "In at 2.15 Å (6 O), In at 2.17 Å (4 O), In at 2.18 Å (6 O), In at 2.24 Å (5 O)", "from_the_defect_Å": 2.6, "in_the_perfect_film": "In at 2.10 Å (5 O), In at 2.20 Å (6 O), In at 2.24 Å (6 O), In at 2.27 Å (5 O)", "moved_from_there_Å": 0.22, "in_the_perfect_film_in_r²SCAN": {"C_Q_MHz": 1.56, "η": 0.85}, "C_Q_MHz": {"r²SCAN": 2.11, "LAK": 2.08, "HSE06": 2.17}, "η": {"r²SCAN": 0.7, "LAK": 0.64, "HSE06": 0.73}}, {"nucleus": "¹¹⁵In of atom 15", "is": "the nearest metal to an H on metal", "neighbours": "O at 2.08, 2.17, 2.17 and 2.34 Å; H at 1.76 Å; nearest metal In at 2.99 Å", "from_the_defect_Å": 1.76, "in_the_perfect_film": "O at 2.05, 2.07, 2.10, 2.15 and 2.30 Å; nearest metal In at 3.14 Å", "moved_from_there_Å": 0.16, "in_the_perfect_film_in_r²SCAN": {"C_Q_MHz": -119, "η": 0.5}, "C_Q_MHz": {"r²SCAN": -424, "LAK": -422, "HSE06": -446}, "η": {"r²SCAN": 0.53, "LAK": 0.52, "HSE06": 0.53}}, {"nucleus": "¹¹⁵In of atom 51", "is": "a metal with a share of the trapped electrons", "neighbours": "O at 2.20, 2.22, 2.30, 2.41 and 2.42 Å; nearest metal In at 2.84 Å", "from_the_defect_Å": 1.85, "in_the_perfect_film": "O at 2.03, 2.15, 2.21, 2.26, 2.28 and 2.32 Å; nearest metal In at 3.20 Å", "moved_from_there_Å": 0.23, "s_electrons_gained_in_r²SCAN": 0.15, "in_the_perfect_film_in_r²SCAN": {"C_Q_MHz": -260, "η": 0.7}, "C_Q_MHz": {"r²SCAN": -297, "LAK": -312, "HSE06": -318}, "η": {"r²SCAN": 0.4, "LAK": 0.37, "HSE06": 0.39}}, {"nucleus": "¹¹⁵In of atom 54", "is": "a metal with a share of the trapped electrons", "neighbours": "O at 2.07, 2.07, 2.23 and 2.47 Å; nearest metal In at 2.84 Å", "from_the_defect_Å": 1.63, "in_the_perfect_film": "O at 2.03, 2.06, 2.07, 2.17 and 2.29 Å; nearest metal In at 3.12 Å", "moved_from_there_Å": 0.52, "s_electrons_gained_in_r²SCAN": 0.08, "in_the_perfect_film_in_r²SCAN": {"C_Q_MHz": 268, "η": 0.47}, "C_Q_MHz": {"r²SCAN": 253, "LAK": 257, "HSE06": 265}, "η": {"r²SCAN": 0.42, "LAK": 0.47, "HSE06": 0.46}}], "other_atoms_within_4_Å": {"columns": "the atom (and its neighbours), its distance from the defect in Å, C_Q in MHz in the perfect film in r²SCAN, the same here in r²SCAN, LAK and HSE06, and η here in r²SCAN", "rows": ["O 87 (In3) 2.52 5.04 5.18 4.83 5.46 0.62", "In 66 (6 O) 2.62 -271 -272 -271 -286 0.56", "O 105 (In4) 2.80 1.09 2.24 1.95 2.41 0.17", "O 156 (In4) 2.91 -2.62 2.55 2.46 2.63 0.62", "O 132 (In5) 2.93 1.78 1.45 1.35 1.47 0.49", "O 118 (In3) 2.93 4.60 4.58 4.18 4.91 0.55", "In 59 (5 O) 3.03 -169 -192 -190 -204 0.70", "O 122 (In4) 3.09 -2.58 -1.91 -1.78 -2.06 0.67", "O 164 (In3) 3.10 5.42 5.02 4.48 5.37 0.17", "O 163 (In4) 3.11 2.50 2.38 2.23 2.48 0.82", "O 100 (In4) 3.14 -2.84 -3.49 -3.22 -3.67 0.46", "O 77 (In4) 3.31 2.00 -1.84 1.60 -1.95 0.86", "O 98 (In4) 3.36 -2.22 -1.96 -1.85 -2.07 0.44", "O 177 (In4) 3.36 1.00 -0.91 -0.80 -0.89 0.83", "In 19 (5 O) 3.46 160 124 123 129 0.34", "In 20 (5 O) 3.65 204 226 224 238 0.50", "In 34 (7 O) 3.65 123 105 104 110 0.57", "In 5 (6 O) 3.68 202 160 158 169 0.81", "O 79 (In4) 3.71 -3.12 -3.02 -2.82 -3.20 0.93", "In 48 (6 O) 3.77 122 149 149 154 0.55", "O 131 (In3) 3.83 4.63 4.81 4.46 5.10 0.45", "In 60 (6 O) 3.85 -98 -138 -137 -145 0.65", "O 172 (In4) 3.88 -2.33 -2.41 -2.27 -2.53 0.39", "O 168 (In4) 3.92 -2.25 -2.13 -1.95 -2.27 0.56"]}, "run_times": ["r²SCAN ground state, with core levels and field gradients, in VASP, 2 runs (180 atoms): 571 to 587 s each on 16 vCPUs (AMD EPYC, Intel Xeon).", "LAK ground state, with core levels and field gradients, in VASP (180 atoms): 558 s on 16 vCPUs (AMD EPYC).", "HSE06 ground state, with core levels and field gradients, in VASP (180 atoms): 2,444 s on 16 vCPUs (Intel Xeon)."]}